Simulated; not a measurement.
{"formula": "K3Au3Sb2", "space_group": "R-3m", "property": "point defect", "of": {"defect": "interstitial Au"}, "method": {"name": "r²SCAN+rVV10 supercell at one k-point, searched from several starting structures in PBEsol, corrected for its size, and set against HSE06's band edges", "program": "VASP 6.6.1, with our DFT code for the band edges and the permittivity, and pydefect 0.10.1 for the correction"}, "notes": ["Charges from +3 to −3 were calculated, in a supercell of 48 atoms whose images lie 11.8 Å apart. There, at one mean-value k-point, away from Γ, VASP relaxed 14 defect structures with PBEsol, and then, with r²SCAN+rVV10, the best at each charge that the defect held. A relaxation stops, often at its first step in the second functional, once it is predicted to gain under 4 meV more in the first or 8 meV in the second, and that gain is counted. One that runs out of steps may have up to 50 meV left. The size correction (after Kumagai and Oba) uses a static permittivity of 14.5 to 17.2 by axis.", "Each charge's spin was chosen at a k-point that splits degenerate levels, and in PBEsol unless another came close there, so a higher one may be the true one. Only its likeliest places were calculated, so a lower one may have been missed. Only the nearest neighbours are listed, so longer bonds may be left out.", "The remaining notes are on the crystal's structure and ground state.", "Without spin–orbit coupling, a narrow gap in r²SCAN+rVV10 of a compound of Sb, Te, Hg or Tl can be too wide as well as too narrow.", "With spin–orbit coupling a gap in r²SCAN+rVV10 is usually too narrow, so it needn't be nearer the real one than the gap without."], "caution": "Some of these results are doubtful; see the notes after them.", "values": {"stable_charges": null, "transition_levels": null, "formation_energy_with_fermi_level_at_valence_band_top_eV": null, "formation_energy_with_fermi_level_in_mid_gap_eV": null}, "structure": {"cell": {"a": 6.154, "c": 21.542}, "sites": [["K", "3a", 0, 0, 0], ["K", "6c", 0, 0, 0.4204], ["Au", "9d", 0.5, 0, 0.5], ["Sb", "6c", 0, 0, 0.2599]], "relaxed_in": "r²SCAN+rVV10", "starting_structure": "a measured one from the Crystallography Open Database"}, "ground_state": {"method": "r²SCAN+rVV10", "program": "our DFT code", "energy_above_hull_meV_per_atom": 0, "magnetic_order": "none"}, "notes_on_the_results": {"notes": ["The band edges are HSE06's, by our DFT code, 1.4 eV apart. Aligned by the mean electrostatic potential, HSE06's valence-band top lies 0.21 eV below r²SCAN+rVV10's, and its conduction-band bottom 0.06 eV above r²SCAN+rVV10's, whose gap is 1.12 eV with the supercell's settings. These values leave out spin–orbit coupling, which narrows the ground state's gap by 0.31 eV. Unless it is said below, a deep level stays put while those edges move, so its depth changes by that edge's shift.", "The defect's levels aren't settled, since at a charge of −3 the whole cell rearranged. Started from the same rearrangement, the perfect supercell gains nothing that matters in PBEsol, so the rearrangement is the defect's own, and reaches too far for this cell.", "The study goes on without counting those runs of the defect, so none of the numbers below is settled. That leaves no calculated state at a charge of −3, though one there may be stable. It may lie far lower, so any formation energy below may be far too high, and any charge beyond those that were calculated is a guess. As the Fermi level rises through the gap, the defect's charge goes from +1 to 0. (+1/0) lies 0.96 eV above the valence-band top and 0.44 eV below the conduction-band bottom.", "At a charge of +1, it has 3 Au at 2.78 to 3.11 Å, 2 Sb at 2.86 to 2.91 Å and 2 K at 3.09 Å, and one K atom has moved 0.8 Å away from it. At a charge of 0, with one unpaired electron and 32% of the atoms' spin on four Au, it has 1 Sb at 2.67 Å, 3 Au at 2.78 to 2.84 Å and 2 K at 3.16 to 3.21 Å, and one Au atom has moved 1.4 Å away from it.", "Formation energy, not settled: 0.89 eV with the Fermi level in mid-gap (0.20 eV at the valence-band top and 1.15 eV at the conduction-band bottom), under the conditions of growth that favour the defect most, with a chemical potential, counted from the element at 0 K, of −0.01 eV for Au, in equilibrium with solid KAu₅ from the Materials Project and solid K₂Au₃Sb₂ (structure by analogy). Under the conditions that favour it least, it costs 0.28 eV more.", "At a charge of 0 the defect can capture a hole from the valence-band top, which frees 0.96 eV. Its luminescence isn't settled, since with the atoms held the charge of +1 came out below its relaxed state, so these numbers are only for information. The relaxation is −0.16 eV within the cell, and −0.11 eV with the correction for its size, which would put the emission's peak at 1.06 eV.", "At a charge of −3 at least one starting structure didn't settle, or rearranged the whole cell, and is left out. Where Au has a partly filled d or f shell, its levels are less sure, since r²SCAN misplaces such a shell."], "on_the_method": {"known_error": "This sort of defect wasn't checked systematically, but donors' levels deeper than 0.1 eV were 0.4 eV from measured ones on average, and anion vacancies' 0.6 eV; formation energies were 0.5 eV off for Schottky and Frenkel pairs, nearly all in halides, and a like calculation of neutral oxygen vacancies was 0.8 eV off."}}, "run_times": {"this_property": ["Our DFT code, r²SCAN single point, 2 runs (8 atoms): 7 s (50 k-points) and 10 s (196 k-points) on 4 vCPUs (AMD EPYC).", "Our DFT code, r²SCAN single point with band energies, 2 runs (8 atoms, 50 k-points): 9 s (bands at 26 k-points) and 13 s (bands at 48 k-points) on 4 vCPUs (AMD EPYC).", "Our DFT code, HSE06 single point with band energies (8 atoms, 108 k-points, bands at 2 k-points): 86 s on 16 vCPUs (Intel Xeon).", "Our DFT code, r²SCAN single point with band energies (8 atoms, 108 k-points, bands at 4 k-points): 8 s on 4 vCPUs (Intel Xeon).", "Our DFT code, r²SCAN DFPT Γ-point phonons, permittivity and Born charges with their ground state (8 atoms, 108 k-points, 7×7×7 k-mesh for the density and further k-points of its own for the field's response): 2.6 min on 16 vCPUs (Intel Xeon).", "pydefect, finite-size charge corrections, 18 runs: 2 to 4 s each on 4 vCPUs, summing to 44 s.", "Its runs, timed or not, include those on the perfect crystal, and any on an element, but not those behind its hull of competing phases."]}}